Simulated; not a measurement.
{"formula": "CuAuIn2S4", "space_group": "Fmm2", "property": "doping limits", "method": {"name": "r²SCAN supercells of the charged native defects, at one k-point, corrected for their size, and set against HSE06's band edges", "program": "VASP 6.6.1, with our DFT code for the band edges and the permittivity, and pydefect 0.10.1 for the correction", "known_error": "Where two crystals' limits differed by 0.75 eV or more, the one with the lower value had reached the higher measured carrier density in 26 of 26 p-type pairs, mostly against three oxides, and 36 of 47 n-type ones, and in wide gaps the limits can be too hopeful by 0.7 eV or more."}, "notes": ["The limits are from vacancies of Cu, Au, In and S; interstitial Cu, Au, In and S; the antisites S on Cu, S on Au, S on In, Cu on S, Au on S, Au on Cu, In on S, In on Cu, In on Au, Cu on In and Au on In. Net charges are in brackets, with any spin. With its electrons paired, each is taken at its usual charges, or, if it has none, at growing charges of both signs, up to one that is too great for it, and beyond 4 only as far as its ions' full charges lead. Unpaired electrons are tried where one of those states has a level for them. A listed state needn't be the defect's stable one anywhere in the gap, and at a high charge may include carriers that the host traps beside it. The supercell has 48 atoms, and its images lie 10.6 Å apart. There, at one mean-value k-point, away from Γ, VASP relaxed 108 defect structures with PBEsol, and then, with r²SCAN, each defect's best at each charge that it held. A relaxation stops, often at its first step in the second functional, once it is predicted to gain under 4 meV more in the first or 8 meV in the second, and that gain is counted. One that runs out of steps may have up to 50 meV left. The size correction (after Kumagai and Oba) uses a static permittivity of 10.2 to 12.8 by axis.", "A limit is the Fermi level at which the first of these native defects costs nothing, and says nothing of whether a dopant dissolves or is shallow.", "The remaining notes are on the crystal's structure and ground state.", "r²SCAN puts Cu's and Ag's filled d levels too high, so such a compound's gap is typically 0.6 to 1.1 eV too narrow, and can close."], "values": {"host_band_gap_eV": 1.75, "p_type_limit_above_valence_band_eV": null, "n_type_limit_below_conduction_band_eV": 0.68, "growth_for_these_limits": "the best for each doping", "are_only_lower_bounds": true}, "structure": {"cell": {"a": 7.994, "b": 7.987, "c": 11.441}, "sites": [["Cu", "4a", 0, 0, 0], ["Au", "4a", 0, 0, 0.4008], ["In", "8b", 0.25, 0.25, 0.2263], ["S", "8c", 0, 0.2469, 0.0972], ["S", "8d", 0.2151, 0, 0.8612]], "relaxed_in": "r²SCAN", "starting_structure": "a calculated one from the Alexandria database"}, "ground_state": {"method": "r²SCAN", "program": "our DFT code", "energy_above_hull_meV_per_atom": 51, "magnetic_order": "none"}, "notes_on_the_results": {"notes": ["Aligned by the mean electrostatic potential, HSE06's valence-band top lies 0.65 eV below r²SCAN's, and its conduction-band bottom 0.12 eV above r²SCAN's, whose gap is 0.98 eV with the supercell's settings. These values leave out spin–orbit coupling, which hardly changes the ground state's gap. The chemical potentials are bounded by the crystal's competing phases, calculated in our DFT code with r²SCAN at 0 K. Any lower form of its own formula is ignored. These energies put the crystal 51 meV per atom above its competing phases of other formulas, so it is taken as level with them, which narrows the chemical potentials' range or fixes them. No growth is in equilibrium with so unstable a crystal. Its own atoms' chemical potentials are on average 0.05 eV higher than those that are used, and one element's may be many times that, which could shift a limit either way.", "p-type limit: not settled, since the whole cell rearranged around interstitial Au (3+) and Au on Cu (2+), which might pin first. The structures that did settle put it at 0.54 eV or more, counted from the valence-band top into the gap. With the Fermi level at that value, In on Au (2+) costs nothing. This is with chemical potentials, counted from the elements at 0 K, of −0.56 eV for Cu, −0.14 eV for Au, −1.77 eV for In and −0.12 eV for S, in equilibrium with solid AuInS₂ from OQMD, solid CuInS₂ from the Materials Project, solid AuS from our own calculations and solid CuIn₅S₈ from the Materials Project. The limit depends on how stable solid AuInS₂ and solid AuS really are, for which only a predicted structure was used.", "In that growth, with the Fermi level at the valence-band top, the formation energies, in the order in which the donors would pin it, are −1.08 eV for In on Au (2+), −0.82 eV for In on Cu (2+), −0.19 eV for interstitial Au (+), −0.12 eV for interstitial Cu (+), 0.78 eV for interstitial In (3+), 0.68 eV for the S vacancy (2+), 0.55 eV for In on Au (+, spin 1/2), 1.87 eV for In on S (3+), 1.25 eV for interstitial In (2+, spin 1/2), 0.77 eV for S on Cu (+), 1.65 eV for S on In (2+, spin 1/2), 0.87 eV for Au on S (+), 1.07 eV for S on Au (+), 1.33 eV for S on In (+), 2.91 eV for In on S (2+, spin 1/2), 2.12 eV for interstitial In (+), 2.18 eV for Cu on S (+), 2.47 eV for the S vacancy (+, spin 1/2) and 2.69 eV for In on S (+). Where a defect costs more at a greater charge, by these energies it never takes that charge with the Fermi level in the gap. For a lower form of Cu on S (+) and a lower form of Au on S (+) there is only a rough estimate from PBEsol, by which each would pin the Fermi level later. In on Au (2+) has 4 S at 2.51 Å, where Au had 2 S at 2.32 Å, and lies 0.9 Å off the site.", "n-type limit: 0.68 eV, counted from the conduction-band bottom into the gap. With the Fermi level there, the Au vacancy (−) costs nothing. This is with chemical potentials, counted from the elements at 0 K, of −0.43 eV for Cu, 0.00 eV for Au, −1.36 eV for In and −0.39 eV for S, in equilibrium with elemental Au, solid AuInS₂ from OQMD, solid CuInS₂ from the Materials Project and solid CuIn₅S₈ from the Materials Project.", "In that growth, with the Fermi level at the conduction-band bottom, the formation energies, in the order in which the acceptors would pin it, are −0.68 eV for the Au vacancy (−), −0.35 eV for the Cu vacancy (−), −0.29 eV for Cu on In (2−), −0.08 eV for the In vacancy (3−), 0.11 eV for Cu on In (−, spin 1/2), 0.25 eV for Au on In (2−), 1.00 eV for the In vacancy (2−, spin 1/2), 0.56 eV for Au on In (−, spin 1/2), 1.95 eV for the S vacancy (2−), 2.13 eV for interstitial S (2−), 1.23 eV for S on Au (−), 1.32 eV for the S vacancy (−, spin 1/2), 4.27 eV for In on S (3−), 1.79 eV for Au on S (−), 3.85 eV for In on S (2−, spin 1/2), 2.07 eV for interstitial S (−, spin 1/2), 2.81 eV for Cu on S (−) and 3.24 eV for In on S (−). Where a defect costs more at a greater charge, by these energies it never takes that charge with the Fermi level in the gap. For a lower form of Cu on S (−), Cu on S (3−) and a lower form of Au on S (−) there is only a rough estimate from PBEsol, by which each would pin the Fermi level later. Around the Au vacancy (−), its 2 nearest S (at first 2.32 Å away) move about 0.25 Å inwards.", "S on Cu (3+), S on Cu (2+), S on Au (3+), S on Au (2+), S on In (3+), Cu on S (3+), Au on S (3+), Au on S (2+), In on S (5+) and In on S (4+) are left out, since each doesn't hold that charge here, and takes electrons from the valence band or from distant atoms. S on Au (3−), S on Au (2−) and Au on S (3−) are left out, since each doesn't hold that charge here, and gives electrons to the conduction band or to distant atoms. Whether a defect holds a charge was tested only in PBEsol or r²SCAN, so a state that is left out might be held with the Fermi level between r²SCAN's band edge and HSE06's. Cu on Au wasn't calculated, being neutral at the ions' usual charges. But such an added ion may take another charge, so a limit may be too hopeful. A hole or an electron in a wide orbital that is made of a band's own states is taken to move with that band's edge from r²SCAN to HSE06. The formation energies above include that change, which is 0.12 eV for the S vacancy (+, spin 1/2), 0.65 eV for S on In (2+, spin 1/2), 0.65 eV for In on S (2+, spin 1/2), 0.24 eV for the S vacancy (2−) and 0.65 eV for the In vacancy (2−, spin 1/2)."]}, "run_times": {"this_property": ["Our DFT code, r²SCAN single point (8 atoms, 4×4×4 k-mesh): 11 s on 4 vCPUs (Intel Xeon).", "Our DFT code, HSE06 single point with band energies (8 atoms, 75 k-points, bands at 1 k-point): 56 s on 16 vCPUs (Intel Xeon).", "Our DFT code, r²SCAN single point with band energies (8 atoms, 5×5×5 k-mesh, bands at 4 k-points): 10 s on 4 vCPUs (Intel Xeon).", "Our DFT code, r²SCAN DFPT Γ-point phonons, permittivity and Born charges with their ground state (8 atoms, 128 k-points, 432-point k-mesh for the density and further k-points of its own for the field's response): 2.1 min on 16 vCPUs (Intel Xeon).", "pydefect, finite-size charge corrections, 146 runs: 2 to 4 s each on 4 vCPUs, summing to 6.1 min.", "Its runs, timed or not, include those on the perfect crystal, and any on an element, but not those behind its hull of competing phases."]}}